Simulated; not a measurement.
{"reaction": "PdBr2 → PdBr + Br", "what": "Loss of Br from palladium dibromide as a radical, in the gas", "about": "Each species is calculated as one uncharged molecule in vacuum, in its lowest form found, whatever its form in a real solid, liquid or vapour. Molecules are chosen to fill series, and some have never been made.", "series": ["Loss of Br from MBr2 as a radical, in the gas", "Loss of X from PdX2 as a radical, in the gas"], "method": {"program": "Our DFT code, in Gaussian basis sets, with all electrons and scalar relativity (X2C).", "structures": "Shapes, conformers and spins were searched with the learned potential OrbMol-v2. The lowest few of each spin were then relaxed in PBE0-D3(BJ), which also gave the harmonic vibrations. That used x2c-TZVPPall on C and H, and the energies' basis on other atoms.", "energies": "Single points on those structures, each with a search for lower electronic states, in x2c-TZVPPall (quadruple zeta from K on) with added diffuse functions, and with no counterpoise correction. Open shells are unrestricted, and so is a singlet where that lowers it. Each species has the spin that is lowest in ωB97M-V, which is the main method. ωB97M(2) is a double hybrid. Its second-order term can fail badly for a partly filled d shell, above all in the first row.", "CCSD(T)": "On restricted Hartree–Fock orbitals, in x2c-TZVPPall, plus MP2's change on going to x2c-QZVPPall with added diffuse functions. Hf to Hg instead have cc-pwCVTZ-PP and cc-pwCVQZ-PP, with core potentials. The valence is correlated, with any shells just under it, and the rest is frozen. It isn't extrapolated to a complete basis.", "ωB97M-V in PySCF": "A repeat in a second code, PySCF, on the same structures, in def2-TZVPPD, which has core potentials beyond Kr and otherwise no relativity.", "thermal_terms": "An ideal gas at 1 bar, of rigid rotors with PBE0-D3(BJ)'s unscaled harmonic vibrations. The entropy of modes under about 100 cm⁻¹ is damped by Grimme's formula. Only one conformer counts, so entropies and free energies of floppy molecules are rough. All the methods share these terms, and the spin–orbit shift.", "charges_and_bond_orders": "Intrinsic charges and spin populations come from our DFT code's own form of intrinsic atomic orbitals, and bond orders are Wiberg–Mayer indices in similar orbitals.", "spin_orbit_coupling": "Its shift is that of self-consistent two-component PBE0, in a triple-zeta basis with spin–orbit core potentials on heavy atoms. A light degenerate radical has its first-order lowering instead, and a free F, Cl or Br atom has its hydride's shift plus that lowering (an atom's from our DFT code's built-in PBE atom)."}, "check_against_measurements": "This reaction counts as unchecked, as the check had too few cases like it. On 30 measured transition metals' bond enthalpies (nearly all to F, Cl or methyl, and none of them to Zr or Hf), ωB97M-V is off by a mean of 18 kJ/mol (4.8%), and passes the marks that were set beforehand.", "check_of_the_search": "Of 139 random reactions that were searched again, with 2.5 times the effort and other random starts, 0 of 263 species and 2 of 32 saddles came out over 4 kJ/mol lower. The largest fall in a barrier was 41 kJ/mol (13%). The reaction enthalpies moved by a mean of 0.1 kJ/mol (0.04%). That leaves out 1 whose repeat hadn't ended.", "doubts": ["Some of these results are doubtful; see the notes after them."], "products_less_reactants": {"enthalpy_at_298_K_kJ_per_mol": {"ωB97M-V": 155.0, "PBE0-D3(BJ)": 182.3, "r²SCAN-D4": 213.9, "ωB97M(2)": 183.7, "CCSD(T)": 190.7, "ωB97M-V in PySCF": 155.5}, "agreement": "The 6 values agree on its sign. They span 59 kJ/mol, or 38% of ωB97M-V's.", "its_parts_kJ_per_mol": {"ωB97M-V electronic energy": 173.0, "spin–orbit shift": -17.5, "PBE0-D3(BJ) zero-point energy": -2.3, "heating to 298 K": 1.8}, "PBE0-D3(BJ)_entropy_at_298_K_J_per_mol_K": 116, "ωB97M-V_Gibbs_energy_at_1_bar_kJ_per_mol": {"298 K": 120, "500 K": 96, "700 K": 72}, "D3(BJ)_dispersion's_part_of_PBE0's_value_kJ_per_mol": 5.8}, "the_broken_bond_in_PBE0-D3(BJ)": {"ligand": "Br", "distances_Å": {"Pd–Br": 2.295}, "bond_order": 0.84, "relaxed_force_constant_N_per_m": 219, "ligand's_intrinsic_charge_e": -0.24, "ligand's_Bader_charge_e": -0.22, "electronic_energy_to_part_the_unrelaxed_fragments_kJ_per_mol": 203, "their_relaxation_afterwards_kJ_per_mol": {"the rest": -2, "the ligand": 0}}, "ceilings_on_the_rate": {"method": "A rough ceiling, as no path was searched: the equilibrium constant, times the rate at which the two products would rejoin if every collision of hard spheres 5 Å across did so, and at most kT/h. A barrier to rejoining, a change of spin or the need to line up makes the real rate lower, perhaps by powers of ten. It's the forward rate alone, in the high-pressure limit, so a small molecule at a reactor's pressure can be far slower, and a surface far faster. The rates aren't checked against measurements, and an error of 10 kJ/mol changes one 8-fold at 300 °C. The methods share their entropies, whose error can be tenfold too, and isn't in the spread.", "200 °C": {"log10_of_the_rate_per_s": {"ωB97M-V": -1.3, "PBE0-D3(BJ)": -4.3, "r²SCAN-D4": -7.8, "ωB97M(2)": -4.4, "CCSD(T)": -5.2}, "spread_across_methods_in_powers_of_ten": 6.5, "in_ωB97M-V": {"set_by": "the products' parting", "ΔH_kJ_per_mol": 155, "log10_of_the_prefactor_of_exp(−ΔH/RT)_per_s": 15.9}}, "300 °C": {"log10_of_the_rate_per_s": {"ωB97M-V": 1.7, "PBE0-D3(BJ)": -0.8, "r²SCAN-D4": -3.7, "ωB97M(2)": -0.9, "CCSD(T)": -1.5}, "spread_across_methods_in_powers_of_ten": 5.4, "in_ωB97M-V": {"set_by": "the products' parting", "ΔH_kJ_per_mol": 155, "log10_of_the_prefactor_of_exp(−ΔH/RT)_per_s": 15.9}}, "400 °C": {"log10_of_the_rate_per_s": {"ωB97M-V": 3.8, "PBE0-D3(BJ)": 1.7, "r²SCAN-D4": -0.8, "ωB97M(2)": 1.6, "CCSD(T)": 1.0}, "spread_across_methods_in_powers_of_ten": 4.6, "in_ωB97M-V": {"set_by": "the products' parting", "ΔH_kJ_per_mol": 155, "log10_of_the_prefactor_of_exp(−ΔH/RT)_per_s": 15.9}}}, "species": [{"species": "PdBr2", "name": "palladium dibromide", "formula": "Br2Pd", "spin": "singlet", "spins_tried": ["singlet", "triplet"], "electronic_energies_of_other_low_spins_over_this_one_kJ_per_mol": {"triplet": {"ωB97M-V": 15.7, "PBE0-D3(BJ)": 2.6, "r²SCAN-D4": -12.4, "ωB97M(2)": 23.1}}, "starts_relaxed": {"by the learned potential": 18, "by DFT, until clearly higher": 6}, "in_PBE0-D3(BJ)": {"bonds_to_the_centre": [{"ligand": "Br", "count": 2, "distances_Å": {"Pd–Br": 2.295}, "bond_order": 0.84, "relaxed_force_constant_N_per_m": 219, "ligand's_intrinsic_charge_e": -0.24}], "angles_degrees": {"Br–Pd–Br": [95]}, "centre's_charge_e": {"intrinsic": 0.49, "Bader": 0.45}, "dipole_moment_D": 2.95, "highest_filled_level_eV": -7.64, "orbital_gap_eV": 2.92, "zero_point_energy_kJ_per_mol": 3.9, "entropy_at_298_K_J_per_mol_K": 321, "strongest_harmonic_infrared_bands_[cm⁻¹,km/mol]": [[286, 13]], "atoms_Å": "Pd 0.000 0.000 0.000; Br -2.105 -0.856 0.324; Br 0.677 -1.666 -1.425"}}, {"species": "PdBr", "name": "palladium monobromide", "formula": "BrPd", "spin": "doublet", "⟨S²⟩_in_ωB97M-V": 0.751, "spins_tried": ["doublet", "quartet"], "starts_relaxed": {"by the learned potential": 14, "by DFT, until clearly higher": 2}, "in_PBE0-D3(BJ)": {"bonds_to_the_centre": [{"ligand": "Br", "count": 1, "distances_Å": {"Pd–Br": 2.358}, "bond_order": 0.81, "relaxed_force_constant_N_per_m": 180, "ligand's_intrinsic_charge_e": -0.47}], "centre's_charge_e": {"intrinsic": 0.47, "Bader": 0.43}, "centre's_intrinsic_spin_population": 0.84, "dipole_moment_D": 4.63, "highest_filled_level_eV": -7.03, "orbital_gap_eV": 2.9, "zero_point_energy_kJ_per_mol": 1.5, "entropy_at_298_K_J_per_mol_K": 262, "strongest_harmonic_infrared_bands_[cm⁻¹,km/mol]": [[259, 10]], "atoms_Å": "Pd 0.000 0.000 0.000; Br -1.946 0.628 1.174"}}, {"species": "Br", "name": "bromine atom", "formula": "Br", "smiles": "[Br]", "spin": "doublet", "⟨S²⟩_in_ωB97M-V": 0.752}], "notes_on_the_results": {"doubts": ["ωB97M-V's reaction energy is 36 kJ/mol below CCSD(T)'s 209 (both electronic), so the main value is unsure.", "The methods disagree on the spin of PdBr2: the triplet is lower in r²SCAN-D4. Every value is for the singlet."]}, "run_times": ["search over shapes, conformers and spins, with the learned potential OrbMol-v2, 2 runs (2 to 3 atoms): 9 to 15 s each on 4 vCPUs (AMD EPYC).", "PBE0-D3(BJ) relaxations and vibrations, in our DFT code, 3 runs (1 to 3 atoms): 7 to 2,054 s each on 4 vCPUs (AMD EPYC, Intel Xeon).", "single points in four functionals, with PBE0's charges and bond orders, in our DFT code, 4 runs (1 to 3 atoms): 12 to 352 s each on 4 vCPUs (AMD EPYC, Intel Xeon).", "PBE0 single points without and with spin–orbit coupling, in our DFT code, 3 runs (2 to 3 atoms): 3 to 28 s each on 4 vCPUs (AMD EPYC).", "CCSD(T) in a triple-zeta basis, and MP2 in a quadruple-zeta one, in our DFT code (3 atoms): 48 s on 8 vCPUs (AMD EPYC).", "CCSD(T) in a triple-zeta basis, and MP2 in a quadruple-zeta one, in our DFT code, 2 runs (1 to 2 atoms): 4 to 80 s each on 4 vCPUs (AMD EPYC).", "PBE0-D3(BJ) single points of the two unrelaxed fragments, in our DFT code (2 atoms): 16 s on 4 vCPUs (AMD EPYC)."]}